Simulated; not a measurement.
{"formula": "RbNp2F11", "space_group": "Ibam", "property": "altermagnetism and spin splitting", "method": {"name": "r²SCAN+U (U = 1 eV on Np)", "program": "dft", "known_error": "Its classing of a given order agreed with a second analysis for all 137 antiferromagnets in our tests, so it is as sure as the calculated order and structure."}, "notes": ["These values belong to the calculated collinear order, which may well not be the real one, and another order would have others.", "The values leave out spin–orbit coupling.", "The remaining notes are on the crystal's structure and ground state.", "The moments on neptunium are the spins alone, without the orbital moment, which opposes the spin and is usually as large or larger. The real moments on neptunium, and their order, may be quite different, or they may vanish.", "With spin–orbit coupling a gap in r²SCAN+U is usually too narrow, so it needn't be nearer the real one than the gap without.", "r²SCAN+U can choose the wrong magnetic order, or give one to a crystal that really has none."], "caution": "The crystal's structure or ground state is in some doubt; see the notes after the results.", "structure": {"cell": {"a": 8.596, "b": 10.614, "c": 12.923}, "sites": [["Rb", "4a", 0, 0, 0.25], ["Np", "8j", 0.1498, 0.3239, 0], ["F", "4d", 0.5, 0, 0], ["F", "8j", 0.1415, 0.7131, 0], ["F", "16k", 0.0863, 0.2082, 0.1192], ["F", "16k", 0.244, 0.0721, 0.3878]], "relaxed_in": "r²SCAN+U (U = 1 eV on Np)", "starting_structure": "a calculated one from the Alexandria database"}, "values": {"is_altermagnet": false, "largest_spin_moment_within_a_sphere_μB": 1.76, "best_other_order_less_best_altermagnet_meV_per_magnetic_atom": -0.9}, "ground_state": {"method": "r²SCAN+U", "program": "dft", "energy_above_hull_meV_per_atom": 18, "magnetic_order": "antiferromagnetic"}, "notes_on_the_results": {"notes": ["In the calculated order, spins are opposed in all of the Np–Np pairs at 4.54 Å and in all at 4.57 Å. The real crystal's pattern can be another.", "It isn't an altermagnet, since an inversion takes one spin's atoms to the other's, which makes the two spins' bands the same at every k-point. Of the orders that were searched, the best altermagnet lies 0.9 meV per Np higher. That compares the best order of each sort on the structure and k-points of the search's rougher runs, and so leaves out what each gains by relaxing.", "The remaining notes are on the crystal's structure and ground state.", "The crystal's relaxation moved far from the starting structure."]}}